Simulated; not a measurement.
{"formula": "Be2SnSiP4", "space_group": "I-4", "property": "effective masses", "method": {"name": "r²SCAN without spin–orbit coupling or phonons, as the bare bands' conductivity masses, averaged over each edge's carriers at 300 K", "program": "The DFT code and BoltzTraP2 26.3.1", "known_error": "In our tests against HSE06 with spin–orbit coupling, r²SCAN's mean masses were 8% off for the electrons of 12 semiconductors and 13% off for the holes of nine, which were mostly too light."}, "notes": ["A carrier's mass is the harmonic mean over directions.", "The distance to the next band is the least at one k-point, among the states within 0.1 eV of the edge.", "Spin–orbit coupling on its heavy atoms can change the masses markedly.", "Spin–orbit coupling splits a degenerate valence top, and can make the holes' density-of-states mass lighter.", "Coordinates of k are in the reciprocal axes of the conventional cell.", "The remaining notes are on the crystal's structure and ground state.", "The gap in r²SCAN is typically 20 to 30% too narrow, by our tests."], "values": {"electron_mass_mₑ": 0.38, "electron_masses_by_direction_mₑ": {"in the ab plane": 0.3, "along c": 0.73}, "electron_density_of_states_mass_mₑ": 0.37, "effective_density_of_conduction_states_at_300_K_per_cm3": 5.7e+18, "conduction_bottom_at": "zone-boundary point k = (0, 0, 1)", "distance_to_the_next_conduction_band_eV": 0.24, "hole_mass_mₑ": 0.35, "hole_masses_by_direction_mₑ": {"in the ab plane": 0.33, "along c": 0.4}, "hole_density_of_states_mass_mₑ": 0.88, "effective_density_of_valence_states_at_300_K_per_cm3": 2.1e+19, "valence_top_at": "Γ", "distance_to_the_next_valence_band_eV": 0.0}, "structure": {"cell": {"a": 5.262, "c": 10.54}, "sites": [["Be", "2a", 0, 0, 0], ["Be", "2c", 0, 0.5, 0.25], ["Sn", "2b", 0, 0, 0.5], ["Si", "2d", 0, 0.5, 0.75], ["P", "8g", 0.2187, 0.2283, 0.1327]], "relaxed_in": "r²SCAN", "starting_structure": "a calculated one from the Open Quantum Materials Database"}, "ground_state": {"method": "r²SCAN", "program": "dft", "energy_above_hull_meV_per_atom": 18, "magnetic_order": "none"}, "notes_on_the_results": {"notes": ["Two bands meet at the valence top."]}, "run_times": {"this_property": ["r²SCAN single point with band energies, 2 runs (8 atoms, 75 k-points): 7 s (bands at 67 k-points) and 12 s (bands at 146 k-points) on 4 vCPUs (AMD EPYC).", "r²SCAN single point with band energies, 4 runs (8 atoms, 75 k-points): from 5 s (bands at 254 k-points) to 15 s (bands at 320 k-points) on 16 vCPUs, summing to 39 s.", "BoltzTraP2, band interpolation and Boltzmann transport (8 atoms, 6 bands, 682 irreducible k-points): 42 s on 4 vCPUs (AMD EPYC).", "Together these used 14 vCPU-minutes."]}}